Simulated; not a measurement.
{"formula": "Ho(OH)2Cl", "space_group": "P2_1/m", "property": "orbital make-up of the electronic states", "method": {"name": "r²SCAN+rVV10, with Löwdin's projections of the states", "program": "our DFT code", "known_error": "In our tests on 61 crystals, our DFT code and VASP agreed within 0.05 eV on a centre and 1 point on a share nine times in ten, but another choice of orbitals often changes a share by 10 to 60% of itself, and typically moves a centre by 0.1 eV, or by 0.3 for an early metal's d and 0.7 for a metal's p."}, "notes": ["Our DFT code projects the states on free atoms' orbitals, made orthogonal by Löwdin's method, and our own script averages over energy, so counts and shares are approximate.", "A shell's centre is the mean energy of the middle 80% of its filled states, over all its element's atoms, and its marks are the means around their 10% and 90% points. Its count includes its share of the bonds, so a formally empty shell has one too.", "What a shell has below the lowest energy that is counted, as in the 2s bands of N, O and F, is left out, so its count can be short.", "Energies are from the valence-band top, and states are counted down to −12 eV. A shell may have gaps between its marks, so its centre is a mean and needn't be a level. Weight in a distant band can pull a mark far out, and the centre too.", "The shares of the highest filled and the lowest empty state are means over any states that are degenerate with them. Those within 0.3 eV can differ, since a flatter band nearby can outweigh that state.", "The rest of the states lies in shells that aren't named, such as most elements' outer s, or in no orbital, as between the atoms. Most metals' empty p shells aren't projected on, so their neighbours' counts and shares take in part of that weight.", "The d shell of Ho is wide enough to take in part of the neighbours' states, so its weight in the filled states can be too high.", "The remaining notes are on the crystal's structure and ground state.", "Ho is calculated as trivalent, with its 4f electrons held in the core, so their moment and levels are left out. Its PAW file is pslibrary's, regenerated with an added f projector that was set by agreement with VASP.", "The gap in r²SCAN+rVV10 is usually too narrow, but the 4f levels that are left out, above all Pr's and Tb's, can really lie inside a wide gap, and make the real one narrower still."], "structure": {"cell": {"a": 6.112, "b": 3.578, "c": 6.561, "beta": 106.97}, "sites": [["Ho", "2e", 0.2132, 0.25, 0.3863], ["O", "2e", 0.0506, 0.25, 0.6614], ["O", "2e", 0.6039, 0.25, 0.4095], ["H", "2e", 0.1496, 0.25, 0.8067], ["H", "2e", 0.6236, 0.25, 0.2683], ["Cl", "2e", 0.7321, 0.25, 0.9297]], "relaxed_in": "r²SCAN+rVV10", "starting_structure": "a measured one from the Crystallography Open Database"}, "values": {"filled_shells": {"Ho 5d": {"electrons_per_atom": 1.2, "centre_eV": -2.91, "lower_mark_eV": -5.8, "upper_mark_eV": -1.2}, "O 2p": {"electrons_per_atom": 4.9, "centre_eV": -2.87, "lower_mark_eV": -5.8, "upper_mark_eV": -0.9}, "H 1s": {"electrons_per_atom": 0.3, "centre_eV": -5.59, "lower_mark_eV": -6.2, "upper_mark_eV": -3.9}, "Cl 3p": {"electrons_per_atom": 5.5, "centre_eV": -1.47, "lower_mark_eV": -2.9, "upper_mark_eV": -0.5}}, "shares_within_0.3_eV_of_the_valence_band_top_percent": {"Cl 3p": 72, "O 2p": 27, "Ho 5d": 1, "the rest": 1}, "shares_within_0.3_eV_of_the_conduction_band_bottom_percent": {"Ho 5d": 77, "H 1s": 4, "O 2p": 3, "Cl 3p": 1, "the rest": 16}, "shares_of_the_highest_filled_state_percent": {"Cl 3p": 69, "O 2p": 30, "the rest": 1}, "shares_of_the_lowest_empty_state_percent": {"Ho 5d": 76, "H 1s": 5, "O 2p": 2, "the rest": 17}}, "ground_state": {"method": "r²SCAN+rVV10", "program": "our DFT code", "energy_above_hull_meV_per_atom": 0, "magnetic_order_without_4f_moments": "none"}, "run_times": {"this_property": ["Our DFT code, r²SCAN+rVV10 single point with density of states (12 atoms, 140 k-points, 1,440-point k-mesh for the density of states): 16 s on 16 vCPUs (AMD EPYC)."]}}